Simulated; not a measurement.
{"material": "amorphous SiO₂/largely crystalline HfO₂ with an oxide layer of 75% Tc and 25% Nb", "family": "dipole layers between amorphous silica and largely crystalline hafnia", "design": {"dopant": "Nb", "codopant": "Tc", "share": 75}, "added_cations_1e14_per_cm2": {"Nb": 1.81, "Tc": 5.44}, "method": "Learned potentials made this structure. NEP89 quenched the two films, and PET-MAD relaxed them, and then, with every mass set to 25 u, melted the middle of the stack at 5000 K, held it at 3200 K for 4.5 ps, cooled it to 1400 K in 9 ps and then to 100 K, and relaxed it. r²SCAN at 500 eV (PAW, Γ point, dipole correction) then relaxed it for up to 12 steps, towards 0.12 eV/Å. Atoms tagged 0 stayed where the potentials put them, and those tagged 2 moved as one body. The undoped stacks' and crystalline oxides' values were calculated beforehand in the DFT code, with the same PAW files. A threshold shift is the vacuum step of a blank, which is the same stack with a layer of HfO₂, less this stack's. In trials with Tc alone, no chain of bonds joined the silica to the hafnia in 8 of 11 cells. The shift of such a cell is that of two separate faces with the oxide between them, and not of a bonded gate stack.", "check_against_measurements": "This method missed its check: for six elements, differences between mean shifts were 0.32 V off, where 0.25 was allowed and predicting no change gives 0.44. That supports a large change's direction, and not its size. The other quantities are unchecked. No measured shift was compared for Nb. No measured shift was compared for Tc.", "limits": "There is no silicon channel, gate metal or fixed charge, and the layer was put at the interface by hand. The potentials have no explicit long-range electrostatics. PET-MAD's energies favour large dipoles more than r²SCAN's do, so it probably exaggerates differences between layers. The slab's free faces can set its gap. The melt's height is fixed by an assumed volume for each oxide, which the added thickness mostly repeats.", "note": "This is one small glass. Its step scatters from glass to glass by 0.6 to 1.2 V, depending on the layer, so only the mean of many is a prediction. A state's shares are as the DFT code divides it among the atoms, and another division would give other shares.", "zero_of_the_shifts": "The blank only adds HfO₂ to HfO₂, which should shift nothing, yet its vacuum step lies 0.26 ± 0.05 V from that of the stack with no layer, for an unknown cause. So the zero of these shifts is unsure by about that much, and those from the blank were mostly more negative than the measured ones.", "left_out_of_the_mean_because": "the gap was under 0.2 eV", "r2SCAN": {"vacuum_step_hafnia_less_silica_eV": -1.015, "slab_gap_eV": 0.078, "highest_filled_state_shares": {"O": 0.43, "Si": 0.0, "Hf": 0.03, "Nb": 0.01, "Tc": 0.53}, "lowest_empty_state_shares": {"O": 0.5, "Si": 0.01, "Hf": 0.02, "Nb": 0.0, "Tc": 0.47}, "threshold_shift_V": 0.268, "largest_force_left_eV_per_angstrom": 0.25, "dopants": {"Nb": {"effective_coordination_number": 4.75, "oxygen_bond_angstrom": 1.925, "share_of_its_oxygens_on_Si": 0.0, "share_of_its_oxygens_on_Hf": 0.82}, "Tc": {"effective_coordination_number": 4.17, "oxygen_bond_angstrom": 1.747, "share_of_its_oxygens_on_Si": 0.08, "share_of_its_oxygens_on_Hf": 0.58}}, "Si_O_Si_bridges": 46, "oxygens_on_one_Si": 4, "O_O_bonds": 1}, "structure_from_the_learned_potentials": {"cell_angstrom": [10.5, 10.5, 32.0], "elements": "O Si Si O Si Si O O O O O O O O Si Si O Si O O Si O Si O O O O O O O O O Si Si Si Si O Si O O O O O O O O O Si Si Si O O Si O Si Si Si O O Si O Si O O O O O O O O Si O O O O Hf O Hf Hf O O Hf O O Hf O O O O O O O O O Hf O O O O Hf Hf O Hf Hf Hf O O Hf O Hf O O Hf Hf Hf O Hf O Hf Hf O Hf O O O O O O O O O O O O Hf O O Hf O O Hf Hf O O O O O O O Nb O O O O O Tc Tc O Tc O O Tc Nb O O O Tc O O O O O O O O Tc O O", "tags": "0011110101001001111010101000011110000011100111111000010001011110000010012121122121112112222211121212122112222122222112121111111221211112222112121111111111111111111111111111111111", "positions_angstrom": [[3.792, 8.636, 7.829], [7.759, 6.128, 6.096], [9.628, 1.157, 9.574], [5.196, 9.694, 12.565], [10.488, 8.763, 9.114], [1.058, 8.94, 12.001], [2.529, 9.743, 5.9], [4.245, 5.467, 10.092], [0.84, 8.974, 7.703], [9.673, 7.344, 9.197], [9.82, 1.981, 8.232], [0.315, 0.647, 6.212], [1.001, 8.782, 10.395], [5.934, 2.507, 5.806], [5.158, 8.145, 8.57], [5.707, 0.667, 12.058], [7.639, 3.416, 14.383], [3.158, 1.265, 9.212], [4.454, 1.689, 12.285], [5.305, 6.587, 8.188], [0.286, 1.238, 12.256], [7.894, 6.068, 7.707], [5.003, 6.606, 11.031], [7.062, 10.428, 5.76], [6.357, 3.157, 9.749], [6.581, 5.103, 5.648], [7.075, 1.338, 7.958], [5.059, 8.904, 5.523], [7.426, 7.683, 5.687], [5.201, 8.038, 10.179], [4.12, 8.42, 14.543], [6.124, 0.609, 10.484], [7.811, 3.499, 10.377], [0.003, 4.905, 6.235], [1.467, 10.311, 6.985], [2.9, 5.617, 6.029], [6.392, 8.9, 7.828], [5.436, 4.038, 6.113], [6.587, 5.313, 17.722], [4.044, 7.188, 12.23], [8.459, 2.001, 10.3], [0.161, 3.307, 6.082], [8.515, 2.015, 5.909], [6.319, 6.055, 11.762], [0.131, 10.143, 12.564], [0.322, 1.36, 10.635], [2.926, 2.613, 10.167], [8.004, 2.455, 13.163], [6.075, 1.626, 9.205], [7.073, 1.446, 6.339], [10.377, 5.223, 7.834], [4.625, 1.343, 8.537], [3.629, 8.592, 6.193], [8.656, 4.772, 9.811], [6.535, 8.962, 6.189], [9.963, 1.967, 6.612], [4.356, 5.309, 8.453], [1.799, 1.755, 12.602], [9.2, 5.596, 5.514], [3.024, 1.66, 11.535], [3.071, 0.297, 10.55], [4.002, 8.65, 12.895], [9.476, 10.056, 9.284], [1.372, 5.433, 5.561], [4.016, 4.548, 5.442], [2.956, 5.472, 7.655], [5.168, 4.098, 7.729], [2.117, 0.875, 8.059], [9.568, 2.002, 12.988], [3.246, 7.139, 5.621], [9.157, 5.873, 8.687], [6.994, 1.197, 12.899], [4.31, 7.456, 26.558], [7.416, 0.26, 17.969], [0.812, 10.27, 26.513], [5.932, 9.675, 18.987], [4.681, 0.674, 19.292], [0.812, 3.651, 25.023], [4.312, 8.902, 25.036], [9.097, 8.882, 16.73], [6.064, 5.066, 24.541], [2.678, 5.081, 22.416], [7.848, 6.541, 22.687], [6.604, 9.936, 20.866], [4.311, 3.65, 25.025], [6.05, 2.148, 21.191], [9.562, 1.473, 20.872], [6.064, 10.315, 24.551], [0.811, 5.016, 26.498], [7.81, 10.27, 26.512], [7.814, 5.017, 26.498], [2.562, 5.064, 24.542], [7.754, 4.007, 22.851], [0.528, 4.705, 13.005], [2.411, 10.39, 22.451], [7.809, 2.212, 26.554], [9.613, 4.029, 20.993], [7.809, 7.457, 26.557], [4.176, 6.533, 22.889], [6.061, 6.312, 26.128], [6.098, 0.382, 22.508], [4.31, 2.21, 26.556], [0.812, 8.904, 25.038], [0.751, 2.701, 21.204], [7.991, 2.725, 21.283], [2.562, 2.536, 24.741], [9.562, 7.789, 24.746], [7.812, 8.903, 25.037], [9.56, 10.316, 24.556], [6.017, 5.532, 22.583], [6.061, 7.789, 24.745], [2.561, 10.317, 24.554], [9.561, 6.311, 26.128], [9.56, 1.069, 26.137], [2.561, 6.312, 26.128], [0.674, 9.152, 22.848], [9.596, 5.44, 22.423], [0.812, 2.212, 26.553], [9.56, 0.06, 22.454], [6.061, 1.065, 26.135], [2.642, 3.559, 21.005], [6.688, 5.059, 13.521], [0.847, 3.106, 19.065], [0.976, 9.034, 19.101], [0.847, 3.934, 22.886], [7.682, 3.657, 12.0], [10.223, 0.808, 17.693], [9.561, 2.537, 24.742], [4.316, 10.268, 26.51], [5.926, 7.366, 21.524], [4.313, 5.016, 26.498], [3.197, 6.36, 20.741], [7.614, 3.023, 19.02], [7.279, 8.086, 19.404], [0.562, 7.878, 20.809], [9.562, 5.064, 24.541], [6.06, 2.537, 24.742], [7.81, 3.651, 25.024], [2.562, 7.79, 24.746], [4.454, 4.049, 22.867], [4.111, 2.104, 20.531], [2.561, 1.067, 26.136], [7.813, 9.238, 22.905], [0.812, 7.456, 26.557], [8.512, 0.692, 15.43], [6.502, 6.894, 15.032], [0.937, 6.4, 22.233], [4.913, 4.089, 13.38], [4.318, 9.115, 22.778], [7.818, 8.052, 21.178], [2.127, 1.027, 20.399], [8.687, 6.045, 13.633], [2.544, 0.202, 17.448], [4.536, 8.354, 19.691], [6.504, 4.948, 20.582], [8.816, 0.02, 16.931], [6.362, 4.23, 18.973], [0.448, 7.526, 12.56], [0.766, 4.753, 18.336], [4.774, 3.507, 18.947], [0.491, 6.362, 15.158], [10.414, 6.139, 13.608], [1.377, 0.266, 18.691], [0.86, 1.211, 22.647], [4.087, 1.078, 22.301], [2.458, 8.772, 21.203], [5.165, 7.651, 15.809], [5.704, 8.864, 16.933], [4.949, 4.962, 14.488], [9.47, 9.233, 20.917], [0.934, 6.13, 19.41], [4.26, 6.563, 16.676], [2.002, 4.831, 17.209], [2.508, 9.199, 12.657], [9.804, 4.893, 17.522], [4.092, 7.784, 21.326], [9.31, 6.793, 20.812], [7.886, 1.311, 22.772]]}, "structure_after_r2SCAN": {"cell_angstrom": [10.5, 10.5, 32.0], "elements": "O Si Si O Si Si O O O O O O O O Si Si O Si O O Si O Si O O O O O O O O O Si Si Si Si O Si O O O O O O O O O Si Si Si O O Si O Si Si Si O O Si O Si O O O O O O O O Si O O O O Hf O Hf Hf O O Hf O O Hf O O O O O O O O O Hf O O O O Hf Hf O Hf Hf Hf O O Hf O Hf O O Hf Hf Hf O Hf O Hf Hf O Hf O O O O O O O O O O O O Hf O O Hf O O Hf Hf O O O O O O O Nb O O O O O Tc Tc O Tc O O Tc Nb O O O Tc O O O O O O O O Tc O O", "tags": "0011110101001001111010101000011110000011100111111000010001011110000010012121122121112112222211121212122112222122222112121111111221211112222112121111111111111111111111111111111111", "positions_angstrom": [[3.792, 8.636, 7.829], [7.759, 6.128, 6.096], [9.645, 1.154, 9.575], [5.269, 9.645, 12.583], [10.513, 8.752, 9.134], [1.124, 8.963, 12.034], [2.529, 9.743, 5.9], [4.224, 5.472, 10.081], [0.84, 8.974, 7.703], [9.682, 7.343, 9.192], [9.82, 1.981, 8.232], [0.315, 0.647, 6.212], [1.011, 8.744, 10.431], [5.934, 2.507, 5.806], [5.158, 8.145, 8.57], [5.76, 0.614, 12.061], [7.632, 3.408, 14.356], [3.161, 1.262, 9.214], [4.498, 1.62, 12.286], [5.305, 6.587, 8.188], [0.334, 1.279, 12.234], [7.894, 6.068, 7.707], [5.018, 6.6, 11.01], [7.062, 10.428, 5.76], [6.356, 3.14, 9.743], [6.581, 5.103, 5.648], [7.075, 1.338, 7.958], [5.059, 8.904, 5.523], [7.426, 7.683, 5.687], [5.196, 8.044, 10.17], [4.193, 8.33, 14.569], [6.143, 0.577, 10.473], [7.816, 3.481, 10.358], [0.003, 4.905, 6.235], [1.467, 10.311, 6.985], [2.9, 5.617, 6.029], [6.392, 8.9, 7.828], [5.436, 4.038, 6.113], [7.346, 4.912, 17.509], [4.08, 7.169, 12.22], [8.456, 1.976, 10.282], [0.161, 3.307, 6.082], [8.515, 2.015, 5.909], [6.364, 6.037, 11.657], [0.205, 10.186, 12.559], [0.352, 1.386, 10.611], [2.972, 2.611, 10.172], [8.03, 2.449, 13.148], [6.078, 1.608, 9.21], [7.073, 1.446, 6.339], [10.377, 5.223, 7.834], [4.625, 1.343, 8.537], [3.629, 8.592, 6.193], [8.657, 4.755, 9.79], [6.535, 8.962, 6.189], [9.963, 1.967, 6.612], [4.356, 5.309, 8.453], [1.844, 1.788, 12.586], [9.2, 5.596, 5.514], [3.074, 1.656, 11.537], [3.068, 0.294, 10.544], [4.067, 8.61, 12.934], [9.511, 10.05, 9.301], [1.372, 5.433, 5.561], [4.016, 4.548, 5.442], [2.956, 5.472, 7.655], [5.168, 4.098, 7.729], [2.117, 0.875, 8.059], [9.61, 2.056, 12.935], [3.246, 7.139, 5.621], [9.157, 5.873, 8.687], [7.059, 1.154, 12.882], [5.067, 7.106, 26.332], [8.149, -0.119, 17.74], [1.569, 9.92, 26.287], [6.658, 9.293, 18.784], [5.448, 0.312, 19.104], [1.569, 3.3, 24.797], [5.069, 8.552, 24.81], [9.671, 8.848, 15.954], [6.821, 4.715, 24.315], [3.426, 4.699, 22.165], [8.609, 6.16, 22.471], [7.379, 9.529, 20.656], [5.068, 3.3, 24.799], [6.797, 1.74, 21.012], [10.326, 1.042, 20.623], [6.821, 9.965, 24.325], [1.568, 4.666, 26.272], [8.566, 9.92, 26.286], [8.571, 4.667, 26.272], [3.319, 4.714, 24.316], [8.532, 3.618, 22.623], [0.698, 4.747, 12.789], [3.16, 9.969, 22.218], [8.566, 1.862, 26.328], [10.388, 3.609, 20.741], [8.566, 7.107, 26.331], [4.935, 6.168, 22.658], [6.818, 5.962, 25.902], [6.85, 0.001, 22.282], [5.066, 1.86, 26.33], [1.569, 8.554, 24.812], [1.501, 2.28, 21.025], [8.739, 2.324, 21.028], [3.319, 2.186, 24.515], [10.319, 7.439, 24.52], [8.568, 8.553, 24.811], [10.317, 9.966, 24.33], [6.788, 5.14, 22.331], [6.818, 7.439, 24.519], [3.318, 9.966, 24.328], [10.318, 5.961, 25.902], [10.317, 0.719, 25.911], [3.318, 5.962, 25.902], [1.448, 8.813, 22.705], [10.329, 5.037, 22.174], [1.568, 1.862, 26.327], [10.322, -0.361, 22.224], [6.818, 0.715, 25.909], [3.36, 3.142, 20.792], [6.637, 5.016, 13.438], [1.609, 2.603, 18.814], [1.722, 8.654, 18.809], [1.583, 3.566, 22.667], [7.684, 3.621, 11.97], [10.914, 0.457, 17.383], [10.317, 2.187, 24.516], [5.072, 9.918, 26.284], [6.697, 6.888, 21.207], [5.069, 4.666, 26.272], [3.901, 5.901, 20.53], [8.298, 2.529, 18.807], [8.073, 7.736, 19.131], [1.291, 7.38, 20.431], [10.319, 4.714, 24.315], [6.816, 2.187, 24.516], [8.567, 3.301, 24.798], [3.319, 7.44, 24.52], [5.211, 3.672, 22.62], [4.865, 1.724, 20.341], [3.318, 0.717, 25.91], [8.569, 8.846, 22.674], [1.568, 7.106, 26.331], [9.036, 0.93, 15.332], [6.578, 6.748, 14.779], [1.646, 6.016, 21.958], [4.909, 4.048, 13.153], [5.052, 8.756, 22.567], [8.541, 7.638, 20.926], [2.866, 0.589, 20.204], [8.777, 5.919, 13.384], [3.247, -0.063, 17.293], [5.283, 8.012, 19.531], [7.394, 4.478, 20.375], [9.446, -0.112, 16.581], [7.102, 3.815, 18.742], [0.512, 7.594, 12.714], [1.289, 4.213, 18.072], [5.487, 3.154, 18.797], [0.414, 6.08, 15.136], [10.477, 6.062, 13.527], [2.046, -0.073, 18.497], [1.611, 0.828, 22.448], [4.829, 0.694, 22.094], [3.128, 8.301, 21.008], [5.343, 7.516, 15.747], [6.115, 8.699, 16.773], [4.811, 4.991, 14.229], [10.279, 8.772, 20.716], [1.624, 5.624, 19.062], [4.594, 6.328, 16.639], [2.238, 4.301, 16.708], [2.587, 9.205, 12.665], [10.194, 4.271, 17.572], [4.8, 7.388, 21.121], [10.017, 6.342, 20.522], [8.657, 0.919, 22.524]]}, "run_times": ["melt and quench of 2 cells with the learned potential PET-MAD, 64 runs (178 atoms): 2,289 to 5,426 s each on 4 vCPUs (AMD EPYC, Intel Xeon).", "r²SCAN relaxation, 127 runs (178 atoms): 216 to 880 s each on 16 vCPUs (AMD EPYC, Intel Xeon).", "HSE06 single point, 4 runs (178 atoms): 954 to 1,669 s each on 16 vCPUs (AMD EPYC, Intel Xeon)."]}